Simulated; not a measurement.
{"material": "Ga(010) on RhSi(001) (FeSi structure)", "family": "metal films on silicides and a germanide", "design": {"metal": "Ga(010)", "substrate": "RhSi(001)"}, "interface": "Ga(010) on RhSi(001) (FeSi structure)", "metal_structure": "α-gallium", "model": "A clean film on a clean face, at 0 K. It is strained to a common cell with at least six of its atoms to a layer, and never to a smaller one or a multiple of that, even where the two lattices match, so it usually meets the face at many different sites. The work of adhesion is the work to part them, or twice the metal's surface energy if that is less. The contact angle follows from it by the Young–Dupré equation.", "method": "r²SCAN+rVV10 with PAW at 450 eV, in the DFT code. The learned potential PET-MAD searched for the face's reconstruction and the film's placing, and DFT relaxed the lowest that it found, with the ceramic's lower half held and the film's outer layers rigid. There is no dipole correction. Each material's crystal and surface energy, and an insulator's band edges, were calculated once beforehand, and aren't among this design's timed runs.", "check_against_measurements": {"summary": "No measurement of wetting was found for these crystals, so the values are unchecked. On insulating oxides and halides, the same method's changes were 0.73 J/m² off, against 0.84 for predicting none.", "properties": {}}, "known_limit": "The work to part is the strained film's, while the metal's surface energy is the unstrained one. The contact angle, the cap on the work of adhesion and any interface energy therefore mix the two, and may be biased where the strain changes the film's area by over 5%, as it does in this cell. The size of that bias wasn't calculated.", "caution": "Some of these results are doubtful; see the notes after them.", "work_of_adhesion_J_per_m2": 2.01, "work_to_part_J_per_m2": 2.01, "work_to_part_before_sides_relax_J_per_m2": 2.3, "work_to_part_by_PET_MAD_J_per_m2": 1.78, "given_back_as_sides_relax_J_per_m2": {"film": 0.17, "ceramic": 0.12}, "contact_angle_degrees": 59, "metal_surface_energy_J_per_m2": 1.32, "ceramic_surface_energy_mean_of_both_faces_J_per_m2": 1.84, "first_layer_above_highest_ceramic_atom_angstrom": 1.83, "first_layer_to_nearest_ceramic_atom": {"Ga–Rh": {"least_angstrom": 2.45, "mean_angstrom": 2.6, "film_atoms": 10, "film_atoms_near_the_least": 10, "near_means_within_angstrom": 0.35}, "Ga–Si": {"least_angstrom": 2.47, "mean_angstrom": 2.8, "film_atoms": 10, "film_atoms_near_the_least": 5, "near_means_within_angstrom": 0.35}}, "in_the_top_angstrom_of_a_cell_of_the_bare_face": "2 Rh and 2 Si", "area_angstrom2": 109.2, "film_principal_strains": [0.0475, 0.0404], "angle_as_laid_between_film_shortest_in_plane_bond_and_face_shortest_repeat_degrees": 3.4, "k_mesh": [3, 3, 1], "crystals": ["RhSi is indexed in P213, with a = 4.672 Å, as DFT relaxed it. It started from the Materials Project's entry mp-1483, which PET-MAD relaxed first.", "Ga is indexed in Cmce, with a = 4.461 Å, b = 7.564 Å, c = 4.491 Å, as DFT relaxed it."], "structure_relaxed_by_PET_MAD": {"cell_angstrom": [[4.672, 9.345, 0.0], [-9.345, 4.672, 0.0], [0.0, 0.0, 29.759]], "elements": ["Rh", "Rh", "Rh", "Rh", "Rh", "Si", "Si", "Si", "Si", "Si", "Si", "Si", "Si", "Si", "Si", "Rh", "Rh", "Rh", "Rh", "Rh", "Rh", "Rh", "Rh", "Rh", "Rh", "Si", "Si", "Si", "Si", "Si", "Si", "Si", "Si", "Si", "Si", "Rh", "Rh", "Rh", "Rh", "Rh", "Rh", "Rh", "Rh", "Rh", "Rh", "Si", "Si", "Si", "Si", "Si", "Si", "Si", "Si", "Si", "Si", "Rh", "Rh", "Rh", "Rh", "Rh", "Rh", "Rh", "Rh", "Rh", "Rh", "Si", "Si", "Si", "Si", "Si", "Si", "Si", "Si", "Si", "Si", "Rh", "Rh", "Rh", "Rh", "Rh", "Ga", "Ga", "Ga", "Ga", "Ga", "Ga", "Ga", "Ga", "Ga", "Ga", "Ga", "Ga", "Ga", "Ga", "Ga", "Ga", "Ga", "Ga", "Ga", "Ga", "Ga", "Ga", "Ga", "Ga", "Ga", "Ga", "Ga", "Ga", "Ga", "Ga", "Ga", "Ga", "Ga", "Ga", "Ga", "Ga", "Ga", "Ga", "Ga", "Ga", "Ga", "Ga", "Ga", "Ga", "Ga", "Ga", "Ga", "Ga", "Ga", "Ga", "Ga", "Ga", "Ga", "Ga", "Ga", "Ga", "Ga", "Ga", "Ga", "Ga"], "positions_angstrom": [[-3.872, 5.392, 5.5], [-3.872, 10.064, 5.5], [-8.545, 5.392, 5.5], [0.8, 5.392, 5.5], [0.8, 10.064, 5.5], [-3.092, 7.663, 5.532], [-3.092, 12.335, 5.532], [-7.764, 7.663, 5.532], [1.581, 7.663, 5.532], [-3.092, 2.99, 5.532], [-1.546, 5.428, 6.176], [-1.546, 10.1, 6.176], [-6.218, 5.428, 6.176], [-6.218, 10.1, 6.176], [3.127, 10.1, 6.176], [-0.74, 7.736, 6.316], [-5.412, 3.064, 6.316], [-5.412, 7.736, 6.316], [-5.412, 12.408, 6.316], [-0.74, 3.064, 6.316], [-3.04, 8.623, 7.76], [-7.712, 3.95, 7.76], [1.633, 3.95, 7.76], [1.633, 8.623, 7.76], [-3.039, 3.95, 7.76], [-3.93, 6.275, 7.733], [-3.93, 10.948, 7.733], [0.742, 1.603, 7.733], [0.742, 6.275, 7.733], [0.742, 10.948, 7.733], [-0.737, 8.608, 8.598], [-5.41, 3.935, 8.598], [-5.41, 8.608, 8.598], [3.935, 8.608, 8.598], [-0.737, 3.935, 8.598], [-1.622, 6.295, 8.622], [-1.622, 10.967, 8.622], [-6.295, 6.295, 8.622], [3.05, 6.295, 8.622], [-1.622, 1.622, 8.622], [-3.965, 5.423, 10.064], [-3.983, 10.086, 10.039], [-8.657, 5.39, 10.056], [0.724, 5.397, 10.075], [0.749, 10.071, 10.097], [-3.085, 7.747, 10.066], [-3.085, 12.428, 10.074], [-7.747, 7.76, 10.077], [1.612, 7.755, 10.093], [-3.061, 3.083, 10.09], [-1.602, 5.423, 10.932], [-1.593, 10.098, 10.912], [-6.29, 5.418, 10.935], [-6.294, 10.097, 10.986], [3.056, 10.096, 10.96], [-0.676, 7.743, 10.963], [-5.383, 3.062, 10.914], [-5.433, 7.754, 10.936], [-5.426, 12.387, 11.001], [-0.671, 3.056, 10.987], [-3.058, 8.653, 12.31], [-7.747, 3.98, 12.361], [1.641, 4.069, 12.512], [1.599, 8.651, 12.55], [-3.071, 3.979, 12.372], [-3.929, 6.307, 12.486], [-3.926, 10.9, 12.406], [-8.556, 6.298, 12.527], [0.757, 6.32, 12.511], [0.755, 10.99, 12.576], [-0.772, 8.749, 13.201], [-5.394, 3.987, 13.17], [-5.331, 8.57, 13.25], [3.973, 8.732, 13.207], [-0.748, 4.051, 13.22], [-1.602, 6.338, 13.245], [-1.612, 11.028, 13.26], [-6.231, 6.28, 13.277], [3.218, 6.34, 13.492], [-1.529, 1.682, 13.317], [-3.796, 11.974, 14.81], [-7.23, 15.533, 15.596], [-9.99, 19.375, 15.461], [-3.145, 18.345, 15.088], [-6.238, 21.912, 15.506], [-10.396, 16.721, 15.522], [-4.542, 15.633, 15.369], [-7.12, 19.457, 15.361], [-0.345, 18.836, 15.535], [-7.951, 12.871, 15.063], [-5.747, 13.581, 16.738], [-8.244, 17.623, 16.754], [-2.17, 16.481, 16.595], [-4.604, 20.221, 16.702], [-7.418, 24.187, 16.623], [-3.036, 13.74, 16.642], [-5.475, 17.718, 16.652], [-8.654, 21.369, 16.704], [-1.996, 20.481, 16.578], [-9.446, 14.497, 16.636], [-2.427, 13.272, 19.052], [-5.23, 17.01, 19.052], [-8.034, 20.748, 19.052], [-1.492, 19.813, 19.052], [-8.968, 14.206, 19.052], [-3.371, 10.636, 19.052], [-6.174, 14.374, 19.052], [-8.978, 18.112, 19.052], [-2.436, 17.178, 19.052], [-5.24, 20.916, 19.052], [-3.828, 15.14, 20.477], [-6.632, 18.878, 20.477], [-0.09, 17.944, 20.477], [-2.894, 21.682, 20.477], [-10.37, 16.075, 20.477], [-4.772, 12.505, 20.477], [-7.576, 16.243, 20.477], [-1.034, 15.309, 20.477], [-3.838, 19.047, 20.477], [-6.641, 22.785, 20.477], [-4.296, 11.87, 22.834], [-7.099, 15.608, 22.834], [-9.903, 19.346, 22.834], [-3.361, 18.411, 22.834], [-6.165, 22.149, 22.834], [-10.846, 16.711, 22.834], [-4.305, 15.776, 22.834], [-7.109, 19.514, 22.834], [-0.567, 18.58, 22.834], [-8.043, 12.973, 22.834], [-5.697, 13.739, 24.259], [-8.501, 17.477, 24.259], [-1.959, 16.542, 24.259], [-4.763, 20.28, 24.259], [-7.566, 24.018, 24.259], [-2.903, 13.907, 24.259], [-5.707, 17.645, 24.259], [-8.51, 21.383, 24.259], [-1.969, 20.449, 24.259], [-9.445, 14.842, 24.259]]}, "structure_relaxed_by_DFT": {"cell_angstrom": [[4.672, 9.345, 0.0], [-9.345, 4.672, 0.0], [0.0, 0.0, 29.759]], "elements": ["Rh", "Rh", "Rh", "Rh", "Rh", "Si", "Si", "Si", "Si", "Si", "Si", "Si", "Si", "Si", "Si", "Rh", "Rh", "Rh", "Rh", "Rh", "Rh", "Rh", "Rh", "Rh", "Rh", "Si", "Si", "Si", "Si", "Si", "Si", "Si", "Si", "Si", "Si", "Rh", "Rh", "Rh", "Rh", "Rh", "Rh", "Rh", "Rh", "Rh", "Rh", "Si", "Si", "Si", "Si", "Si", "Si", "Si", "Si", "Si", "Si", "Rh", "Rh", "Rh", "Rh", "Rh", "Rh", "Rh", "Rh", "Rh", "Rh", "Si", "Si", "Si", "Si", "Si", "Si", "Si", "Si", "Si", "Si", "Rh", "Rh", "Rh", "Rh", "Rh", "Ga", "Ga", "Ga", "Ga", "Ga", "Ga", "Ga", "Ga", "Ga", "Ga", "Ga", "Ga", "Ga", "Ga", "Ga", "Ga", "Ga", "Ga", "Ga", "Ga", "Ga", "Ga", "Ga", "Ga", "Ga", "Ga", "Ga", "Ga", "Ga", "Ga", "Ga", "Ga", "Ga", "Ga", "Ga", "Ga", "Ga", "Ga", "Ga", "Ga", "Ga", "Ga", "Ga", "Ga", "Ga", "Ga", "Ga", "Ga", "Ga", "Ga", "Ga", "Ga", "Ga", "Ga", "Ga", "Ga", "Ga", "Ga", "Ga", "Ga"], "positions_angstrom": [[-3.872, 5.392, 5.5], [-3.872, 10.064, 5.5], [-8.545, 5.392, 5.5], [0.8, 5.392, 5.5], [0.8, 10.064, 5.5], [-3.092, 7.663, 5.532], [-3.092, 12.335, 5.532], [-7.764, 7.663, 5.532], [1.581, 7.663, 5.532], [-3.092, 2.99, 5.532], [-1.546, 5.428, 6.176], [-1.546, 10.1, 6.176], [-6.218, 5.428, 6.176], [-6.218, 10.1, 6.176], [3.127, 10.1, 6.176], [-0.74, 7.736, 6.316], [-5.412, 3.064, 6.316], [-5.412, 7.736, 6.316], [-5.412, 12.408, 6.316], [-0.74, 3.064, 6.316], [-3.04, 8.623, 7.76], [-7.712, 3.95, 7.76], [1.633, 3.95, 7.76], [1.633, 8.623, 7.76], [-3.039, 3.95, 7.76], [-3.93, 6.275, 7.733], [-3.93, 10.948, 7.733], [0.742, 1.603, 7.733], [0.742, 6.275, 7.733], [0.742, 10.948, 7.733], [-0.737, 8.608, 8.598], [-5.41, 3.935, 8.598], [-5.41, 8.608, 8.598], [3.935, 8.608, 8.598], [-0.737, 3.935, 8.598], [-1.622, 6.295, 8.622], [-1.622, 10.967, 8.622], [-6.295, 6.295, 8.622], [3.05, 6.295, 8.622], [-1.622, 1.622, 8.622], [-3.958, 5.422, 10.064], [-3.986, 10.079, 10.04], [-8.656, 5.406, 10.058], [0.725, 5.405, 10.074], [0.736, 10.075, 10.075], [-3.078, 7.737, 10.08], [-3.081, 12.424, 10.087], [-7.745, 7.757, 10.095], [1.608, 7.758, 10.103], [-3.055, 3.077, 10.111], [-1.591, 5.423, 10.928], [-1.578, 10.104, 10.911], [-6.268, 5.417, 10.933], [-6.283, 10.098, 10.98], [3.061, 10.104, 10.949], [-0.682, 7.74, 10.953], [-5.374, 3.06, 10.914], [-5.424, 7.74, 10.942], [-5.41, 12.378, 10.984], [-0.682, 3.064, 10.974], [-3.028, 8.658, 12.29], [-7.722, 4.006, 12.33], [1.657, 4.042, 12.471], [1.627, 8.677, 12.463], [-3.045, 3.994, 12.373], [-3.91, 6.3, 12.482], [-3.935, 10.889, 12.393], [-8.545, 6.301, 12.514], [0.784, 6.308, 12.464], [0.75, 10.987, 12.556], [-0.753, 8.77, 13.198], [-5.374, 3.992, 13.175], [-5.295, 8.575, 13.251], [3.986, 8.728, 13.18], [-0.729, 4.054, 13.216], [-1.568, 6.348, 13.246], [-1.617, 11.039, 13.243], [-6.21, 6.3, 13.276], [3.16, 6.36, 13.45], [-1.515, 1.688, 13.306], [-3.761, 12.037, 14.719], [-7.173, 15.489, 15.601], [-9.942, 19.366, 15.444], [-3.097, 18.336, 14.994], [-6.167, 21.886, 15.482], [-10.426, 16.731, 15.502], [-4.455, 15.657, 15.272], [-7.149, 19.438, 15.322], [-0.322, 18.966, 15.465], [-7.922, 12.875, 14.967], [-5.693, 13.543, 16.706], [-8.252, 17.574, 16.72], [-2.056, 16.541, 16.547], [-4.593, 20.147, 16.687], [-7.387, 24.183, 16.582], [-3.027, 13.804, 16.604], [-5.494, 17.686, 16.585], [-8.596, 21.483, 16.639], [-2.038, 20.49, 16.539], [-9.428, 14.526, 16.592], [-2.434, 13.278, 19.008], [-5.237, 17.016, 19.008], [-8.041, 20.754, 19.008], [-1.499, 19.82, 19.008], [-8.975, 14.213, 19.008], [-3.378, 10.643, 19.008], [-6.181, 14.381, 19.008], [-8.985, 18.119, 19.008], [-2.443, 17.185, 19.008], [-5.247, 20.922, 19.008], [-3.836, 15.147, 20.432], [-6.639, 18.885, 20.432], [-0.098, 17.951, 20.432], [-2.901, 21.689, 20.432], [-10.377, 16.082, 20.432], [-4.779, 12.512, 20.432], [-7.583, 16.25, 20.432], [-1.042, 15.316, 20.432], [-3.845, 19.054, 20.432], [-6.648, 22.792, 20.432], [-4.303, 11.876, 22.79], [-7.106, 15.614, 22.79], [-9.91, 19.352, 22.79], [-3.368, 18.418, 22.79], [-6.172, 22.156, 22.79], [-10.854, 16.717, 22.79], [-4.312, 15.783, 22.79], [-7.116, 19.521, 22.79], [-0.574, 18.586, 22.79], [-8.05, 12.979, 22.79], [-5.704, 13.746, 24.214], [-8.508, 17.484, 24.214], [-1.966, 16.549, 24.214], [-4.77, 20.287, 24.214], [-7.573, 24.025, 24.214], [-2.91, 13.914, 24.214], [-5.714, 17.652, 24.214], [-8.517, 21.39, 24.214], [-1.976, 20.455, 24.214], [-9.452, 14.848, 24.214]]}, "notes_on_the_results": {"warnings": ["The ceramic's top, from which the height is taken, is at its highest Rh, and 0.26 Å above the bare face's. Of the atoms in its outer 1 Å, 3 of 10 Rh have risen by 0.10 to 0.26 Å, 1 of 10 Si has risen by 0.10 Å and 1 of 10 Si has sunk by 0.11 Å. The rest have kept their heights within 0.1 Å.", "Ga(010) is a costly face of α-Ga (1.32 J/m², against 0.75 for (100) by the same method), so it overstates how strongly gallium can hold."]}, "run_times": ["search of a film's placings with PET-MAD (140 atoms): 118 s on 16 vCPUs (AMD EPYC).", "r²SCAN+rVV10 relaxation of a slab, 5 runs (60 to 140 atoms): 117 to 677 s each on 16 vCPUs (AMD EPYC, Intel Xeon)."]}